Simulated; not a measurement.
{"formula": "ZrAsO4", "space_group": "Cm", "property": "Seebeck coefficient against doping and temperature", "of": {"carriers": "holes"}, "method": {"name": "Boltzmann equation at a constant relaxation time, on HSE06's bands with spin–orbit coupling, as our own script fitted them to its levels and r²SCAN's", "program": "The DFT code and BoltzTraP2 26.3.1", "known_error": "In our only tests with gaps over 1 eV in r²SCAN, on three oxides and TiCoSb, whose gaps reach 2.2 eV, it fell short of all 14 measured coefficients, typically by a third."}, "notes": ["BoltzTraP2 interpolated the bands from 339 k-points that symmetry leaves distinct, and misses further points near the edges by about 1 meV.", "Each mass is that of one parabolic band with as many holes and the same conductivity or Seebeck coefficient.", "The values without an axis are for grains of all orientations side by side. In so low a symmetry the axes are the conductivity's principal ones, which are found anew at each doping and temperature.", "While one sign of carrier conducts, the coefficient depends on how the relaxation time changes with energy, and not on its length. The second set of values has scattering in proportion to the density of states, which in doped crystals missed measurements by more, nearly always falling short, and sometimes had the wrong sign.", "Doping only moves the Fermi level in the static crystal's bands, which is crude at 10²¹ per cm³. Phonon drag and polarons are left out, and whether the crystal can be so doped or so heated isn't calculated.", "The remaining notes are on the crystal's structure and ground state.", "The gap in r²SCAN is typically 20 to 30% too narrow, by our tests."], "caution": "Some of these results are doubtful; see the notes after them.", "values": {"net_doping_per_cm3": [1e+18, 1e+19, 1e+20, 1e+21], "seebeck_coefficient_microvolt_per_K": {"300 K": [710, 512, 315, 129], "600 K": [771, 572, 374, 176], "900 K": [796, 598, 399, 199]}, "seebeck_coefficient_with_scattering_by_density_of_states_microvolt_per_K": {"300 K": [659, 461, 266, 93], "600 K": [742, 543, 346, 156], "900 K": [790, 591, 393, 200]}, "seebeck_coefficient_by_axis_microvolt_per_K": {"best conducting": {"300 K": [706, 508, 312, 126], "600 K": [764, 566, 368, 168], "900 K": [786, 587, 388, 187]}, "second": {"300 K": [706, 508, 310, 124], "600 K": [770, 571, 373, 177], "900 K": [800, 602, 404, 205]}, "third": {"300 K": [730, 532, 334, 143], "600 K": [789, 590, 392, 194], "900 K": [814, 616, 417, 217]}}, "conductivity_over_relaxation_time_1e18_per_ohm_m_s": {"300 K": [0.0083, 0.083, 0.82, 7.4], "600 K": [0.0062, 0.062, 0.62, 5.6], "900 K": [0.0048, 0.048, 0.48, 4.4]}, "conductivity_over_relaxation_time_by_axis_1e18_per_ohm_m_s": {"best conducting": {"300 K": [0.013, 0.13, 1.3, 12], "600 K": [0.0096, 0.096, 0.95, 8.5], "900 K": [0.0072, 0.072, 0.71, 6.4]}, "second": {"300 K": [0.0072, 0.072, 0.72, 6.3], "600 K": [0.0053, 0.053, 0.52, 4.7], "900 K": [0.0041, 0.041, 0.41, 3.8]}, "third": {"300 K": [0.0043, 0.043, 0.43, 4.3], "600 K": [0.0038, 0.038, 0.38, 3.6], "900 K": [0.0032, 0.032, 0.32, 3.0]}}, "fermi_level_below_the_valence_band_top_eV": {"300 K": [-0.15, -0.09, -0.03, 0.05], "600 K": [-0.36, -0.24, -0.12, 0.01], "900 K": [-0.59, -0.41, -0.23, -0.04]}, "conductivity_mass_in_electron_masses": {"300 K": [3.4, 3.4, 3.4, 3.8], "600 K": [4.5, 4.5, 4.6, 5.0], "900 K": [5.8, 5.8, 5.9, 6.4]}, "seebeck_mass_in_electron_masses": {"300 K": [5.4, 5.4, 5.3, 4.9], "600 K": [4.3, 4.3, 4.2, 3.9], "900 K": [3.5, 3.5, 3.4, 3.2]}, "highest_power_factor_over_relaxation_time_1e10_W_per_m_K2_s": {"300 K": 13, "600 K": 18, "900 K": 17}, "doping_at_that_power_factor_per_cm3": {"300 K": 6e+20, "600 K": 9e+20, "900 K": 1e+21}, "seebeck_coefficient_at_that_power_factor_microvolt_per_K": {"300 K": 167, "600 K": 189, "900 K": 199}, "gap_of_these_bands_eV": 5.34}, "structure": {"cell": {"a": 8.721, "b": 6.669, "c": 6.525, "beta": 109.68}, "sites": [["Zr", "2a", 0, 0, 0], ["Zr", "2a", 0.4659, 0, 0.1937], ["As", "2a", 0.5447, 0, 0.7677], ["As", "2a", 0.9133, 0, 0.4271], ["O", "2a", 0.0278, 0, 0.689], ["O", "2a", 0.238, 0, 0.1572], ["O", "2a", 0.7157, 0, 0.3925], ["O", "2a", 0.7508, 0, 0.8863], ["O", "4b", 0.4712, 0.3129, 0.2909], ["O", "4b", 0.4924, 0.1815, 0.9395]], "relaxed_in": "r²SCAN", "starting_structure": "a calculated one from the Open Quantum Materials Database"}, "ground_state": {"method": "r²SCAN", "program": "dft", "energy_above_hull_meV_per_atom": 45, "magnetic_order": "none"}, "notes_on_the_results": {"notes": ["The bands are r²SCAN's, corrected by a fit to HSE06's own levels at 67 k-points. Near the edges the fit misses a point that is left out of it by about 18 meV, on average.", "The bands have a gap of 5.34 eV, against a gap of 4.39 eV in r²SCAN with spin–orbit coupling.", "Within 0.3 eV of their top, the valence bands have maxima at a point near k = (0, 0.39, 0.5) (2 valleys) and at a point near k = (0.01, 0.12, 0) (2 valleys, 0.28 eV lower). Here k is in the reciprocal axes of the conventional cell. Valleys with a barrier of under 15 meV between them count as one.", "The highest power factor is sought among the dopings of 10¹⁷ to 10²¹ per cm³ that give the coefficient the carriers' own sign, and leave the Fermi level within 0.5 eV of the gap. At 900 K it is still rising at one of those limits."]}, "run_times": {"this_property": ["r²SCAN+SOC single point with band energies, 6 runs (12 atoms, 48 k-points): from 7 s (bands at 10 k-points) to 27 s (bands at 108 k-points) on 16 vCPUs, summing to 1.9 min.", "Gaussian-process model of a hybrid's correction to the bands, 5 runs: 2 to 7 s each on 4 vCPUs (AMD EPYC), summing to 20 s.", "HSE06+SOC single point with band energies, 4 runs (12 atoms, 3×3×3 k-mesh, light settings): from 75 s (bands at 13 k-points) to 2.0 min (bands at 18 k-points) on 16 vCPUs (AMD EPYC), summing to 6.5 min.", "BoltzTraP2, band interpolation and Boltzmann transport (12 atoms, 20 bands, 339 irreducible k-points): 12 s on 4 vCPUs (AMD EPYC).", "BoltzTraP2, band interpolation and search for valleys (12 atoms, 20 bands, 339 irreducible k-points): 4 s on 4 vCPUs (AMD EPYC).", "Together these used 2.3 vCPU-hours."]}}